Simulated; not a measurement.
{"formula": "Ca2YNbO6", "space_group": "C2/m", "property": "refractive index and optical absorption", "method": {"name": "r²SCAN by independent particles, moved to HSE06's gap, without excitons, local fields, phonons or spin–orbit coupling", "program": "dft", "known_error": "In our tests on 54 crystals with direct gaps over 1.2 eV, it missed the refractive index measured below the gap by 3% on average, while Abbe numbers were about a quarter too high, and absorption near the edge was often only half the measured."}, "notes": ["The onsets share the error of HSE06's gap. In our tests on 35 oxides of early transition metals to which it gave over 4 eV, HSE06's gap was always wider than the measured one, mostly an edge of absorption, by 1.0 eV on average.", "The remaining notes are on the crystal's structure and ground state.", "In a wide-gap oxide of Ti, V, Nb, Ta, Mo or W, the gap in r²SCAN is typically 0 to 15% below the measured edge of absorption, by our tests."], "caution": "The crystal's structure or ground state is in some doubt; see the notes after the results.", "values": {"refractive_index_at_long_wavelengths": 2.01, "electronic_permittivity": 4.04, "refractive_index_at_589_nm": 2.06, "refractive_index_at_589_nm_by_polarisation": {"along b": 2.04, "at 26° from a": 2.05, "at 60° from c": 2.07}, "birefringence_at_long_wavelengths": 0.028, "birefringence_at_589_nm": 0.032, "abbe_number": 31, "onset_of_direct_absorption_at_1_per_μm_eV": 5.16, "onset_above_band_gap_eV": 0.35, "onset_of_direct_absorption_at_10_per_μm_eV": 5.3, "direct_absorption_at_589_nm_per_μm": 0, "efficiency_of_an_ideal_solar_cell_0.5_μm_thick_by_direct_absorption_percent": 0.0}, "structure": {"cell": {"a": 9.787, "b": 5.775, "c": 5.695, "beta": 124.26}, "sites": [["Ca", "4i", 0.2479, 0, 0.7188], ["Y", "2a", 0, 0, 0], ["Nb", "2d", 0, 0.5, 0.5], ["O", "4i", 0.2697, 0, 0.1468], ["O", "8j", 0.0693, 0.2605, 0.336]], "relaxed_in": "r²SCAN", "starting_structure": "a calculated one from the Alexandria database"}, "ground_state": {"method": "r²SCAN", "program": "dft", "energy_above_hull_meV_per_atom": 41, "magnetic_order": "none"}, "notes_on_the_results": {"notes": ["Every transition is moved up by 1.03 eV, which makes the least direct gap 4.81 eV, as in HSE06. That is also its band gap.", "The transition across r²SCAN's least direct gap, at Γ, is weak: its Kane energy 2|p|²/m is 0.02 eV, as a mean over polarisations. The first transition at that point whose mean Kane energy is 1 eV or more lies 0.50 eV higher.", "Direct absorption that is under 1 per μm, but can still matter in a thick piece, begins at the least direct gap of 4.81 eV.", "Some polarisation reaches 1 per μm at 5.09 eV, and at 5.24 eV all of them do, a spread of 0.15 eV. The first polarisation lies at 4° from a and the last perpendicular to the ab plane, 86° apart.", "Up to 12 eV, the mean ε₂, smoothed by 0.1 eV, has peaks of 5.5 at 6.1 eV, 5.7 at 9.3 eV and 5.1 at 10.9 eV.", "The remaining notes are on the crystal's structure and ground state.", "Another structure of this formula, one from the Materials Project in space group P2_1/c, lies 31 meV per atom below the crystal."]}, "run_times": {"this_property": ["HSE06 single point with band energies (10 atoms, 48 k-points, bands at 6 k-points): 11 s on 16 vCPUs (AMD EPYC).", "r²SCAN single point with independent-particle optics (10 atoms, 5×5×5 k-mesh, 90 bands, k·p interpolation between the k-points): 41 s on 4 vCPUs (AMD EPYC).", "r²SCAN single point with independent-particle optics (10 atoms, 5×5×5 k-mesh, 1 k-point for the optics, 38 empty bands): 13 s on 4 vCPUs (AMD EPYC).", "Together these used 6.5 vCPU-minutes."]}}